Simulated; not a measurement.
{"formula": "MgZnSe2", "space_group": "Pmn2_1", "property": "doping limits", "method": {"name": "r²SCAN+rVV10 supercells of the charged native defects, at one k-point, corrected for their size, and set against HSE06's band edges", "program": "VASP 6.6.1, with our DFT code for the band edges and the permittivity, and pydefect 0.10.1 for the correction", "known_error": "Where two crystals' limits differed by 0.75 eV or more, the one with the lower value had reached the higher measured carrier density in 26 of 26 p-type pairs, mostly against three oxides, and 36 of 47 n-type ones, and in wide gaps the limits can be too hopeful by 0.7 eV or more."}, "notes": ["The limits are from vacancies of Mg, Zn and Se; interstitial Mg, Zn and Se; the antisites Se on Mg, Se on Zn, Mg on Se and Zn on Se. Net charges are in brackets, with any spin. With its electrons paired, each is taken at its usual charges, or, if it has none, at growing charges of both signs, up to one that is too great for it, and beyond 4 only as far as its ions' full charges lead. Unpaired electrons are tried where one of those states has a level for them. A listed state needn't be the defect's stable one anywhere in the gap, and at a high charge may include carriers that the host traps beside it. The supercell has 48 atoms, and its images lie 10.0 Å apart. There, at one mean-value k-point, away from Γ, VASP relaxed 78 defect structures with PBEsol, and then, with r²SCAN+rVV10, each defect's best at each charge that it held. A relaxation stops, often at its first step in the second functional, once it is predicted to gain under 4 meV more in the first or 8 meV in the second, and that gain is counted. One that runs out of steps may have up to 50 meV left. The size correction (after Kumagai and Oba) uses a static permittivity of 7.8 to 8.0 by axis.", "A limit is the Fermi level at which the first of these native defects costs nothing, and says nothing of whether a dopant dissolves or is shallow.", "The remaining notes are on the crystal's structure and ground state.", "The gap in r²SCAN+rVV10 is typically 20 to 30% too narrow, by our tests."], "caution": "Some of these results are doubtful; see the notes after them.", "values": {"host_band_gap_eV": 2.98, "p_type_limit_above_valence_band_eV": -0.07, "n_type_limit_below_conduction_band_eV": -0.08, "growth_for_these_limits": "the best for each doping"}, "structure": {"cell": {"a": 4.08, "b": 8.203, "c": 5.783}, "sites": [["Mg", "2a", 0, 0.1315, 0], ["Zn", "2a", 0, 0.6188, 0.004], ["Se", "2a", 0, 0.3832, 0.264], ["Se", "2a", 0, 0.8679, 0.2374]], "relaxed_in": "r²SCAN+rVV10", "starting_structure": "a calculated one from the Alexandria database"}, "ground_state": {"method": "r²SCAN+rVV10", "program": "our DFT code", "energy_above_hull_meV_per_atom": 25, "magnetic_order": "none"}, "notes_on_the_results": {"notes": ["Aligned by the mean electrostatic potential, HSE06's valence-band top lies 0.34 eV below r²SCAN+rVV10's, and its conduction-band bottom 0.16 eV above r²SCAN+rVV10's, whose gap is 2.48 eV with the supercell's settings. The chemical potentials are bounded by the crystal's competing phases, calculated in our DFT code with r²SCAN+rVV10 at 0 K. Any lower form of its own formula is ignored. These energies put the crystal 25 meV per atom above its competing phases of other formulas, which is within the functional's error, so it is taken as level with them, which narrows the chemical potentials' range or fixes them.", "p-type limit: −0.07 eV, counted from the valence-band top into the gap, and so inside the band. Only with the Fermi level there would interstitial Zn (2+) cost nothing. In a gap this wide, the error in that edge leaves it open whether p-type doping is hindered. This is with chemical potentials, counted from the elements at 0 K, of −2.88 eV for Mg, −1.59 eV for Zn and −0.07 eV for Se, in equilibrium with solid MgSe from the Materials Project, solid ZnSe from the Materials Project and solid MgSe₂ from the Materials Project.", "In that growth, with the Fermi level at the valence-band top, the formation energies, in the order in which the donors would pin it, are 0.13 eV for interstitial Zn (2+), 0.18 eV for interstitial Mg (2+), 0.61 eV for Se on Mg (2+), 0.68 eV for Se on Zn (2+), 0.92 eV for the Se vacancy (2+), 3.22 eV for Zn on Se (4+), 3.35 eV for Mg on Se (4+), 0.97 eV for Se on Mg (+, spin 1/2), 1.02 eV for Se on Zn (+, spin 1/2), 3.28 eV for Zn on Se (3+, spin 1/2), 3.41 eV for Mg on Se (3+, spin 1/2), 3.12 eV for Zn on Se (2+), 3.94 eV for Mg on Se (2+), 2.46 eV for interstitial Zn (+, spin 1/2), 2.79 eV for the Se vacancy (+, spin 1/2), 3.42 eV for interstitial Mg (+, spin 1/2), 4.58 eV for Zn on Se (+, spin 1/2) and 5.73 eV for Mg on Se (+, spin 1/2). Where a defect costs more at a greater charge, by these energies it never takes that charge with the Fermi level in the gap. Interstitial Zn (2+) has 4 Se at 2.47 Å.", "n-type limit: −0.08 eV, counted from the conduction-band bottom into the gap, and so inside the band. Only with the Fermi level there would the Mg vacancy (2−) cost nothing. In a gap this wide, the error in that edge leaves it open whether n-type doping is hindered. This is with chemical potentials, counted from the elements at 0 K, of −1.29 eV for Mg, 0.00 eV for Zn and −1.66 eV for Se, in equilibrium with elemental Zn, solid MgSe from the Materials Project and solid ZnSe from the Materials Project.", "In that growth, with the Fermi level at the conduction-band bottom, the formation energies, in the order in which the acceptors would pin it, are 0.16 eV for the Mg vacancy (2−), 0.18 eV for the Zn vacancy (2−), 2.00 eV for the Se vacancy (2−), 4.49 eV for Se on Mg (4−), 3.93 eV for Zn on Se (3−, spin 1/2), 5.34 eV for Zn on Se (4−), 2.77 eV for Zn on Se (2−), 4.45 eV for Se on Mg (3−, spin 1/2), 6.29 eV for Mg on Se (4−), 3.34 eV for Se on Mg (2−), 3.40 eV for interstitial Se (2−), 5.24 eV for Mg on Se (3−, spin 1/2), 1.94 eV for the Zn vacancy (−, spin 1/2), 1.95 eV for the Mg vacancy (−, spin 1/2), 4.28 eV for Mg on Se (2−), 2.22 eV for the Se vacancy (−, spin 1/2), 2.64 eV for Zn on Se (−, spin 1/2), 3.89 eV for interstitial Se (−, spin 1/2), 3.97 eV for Se on Mg (−, spin 1/2) and 4.18 eV for Mg on Se (−, spin 1/2). Where a defect costs more at a greater charge, by these energies it never takes that charge with the Fermi level in the gap. Around the Mg vacancy (2−), its 4 nearest Se (at first 2.55 Å away) move about 0.15 Å inwards.", "HSE06 often falls short in a gap this wide. DD-RSH-CAM, a hybrid whose exact exchange follows the crystal's screening in r²SCAN, puts the band edges 3.8 eV apart, by our DFT code and without spin–orbit coupling. With its edges in place of HSE06's, the same defects would give a p-type limit of 0.35 eV and an n-type limit of 0.29 eV. In our tests on four oxides and nitrides, published n-type limits lay within about 0.2 eV of DD-RSH-CAM's, and three p-type ones between the two hybrids'.", "Se on Mg (4+), Se on Mg (3+), Se on Zn (4+) and Se on Zn (3+) are left out, since each doesn't hold that charge here, and takes electrons from the valence band or from distant atoms. Whether a defect holds a charge was tested only in PBEsol or r²SCAN, so a state that is left out might be held with the Fermi level between r²SCAN's band edge and HSE06's. The p-type limit lies beyond r²SCAN's own band edge, so such a state could pin the Fermi level sooner. A hole or an electron in a wide orbital that is made of a band's own states is taken to move with that band's edge from r²SCAN to HSE06. The formation energies above include that change, which is 0.16 eV for interstitial Mg (+, spin 1/2).", "Another form of this crystal is 1 meV per atom lower, so this one may be unstable to a distortion that this supercell can't hold."]}, "run_times": {"this_property": ["Our DFT code, r²SCAN single point, 2 runs (8 atoms): 10 s (48 k-points) and 13 s (210 k-points) on 4 vCPUs.", "Our DFT code, r²SCAN single point with band energies, 3 runs (8 atoms): from 6 s (48 k-points, bands at 4 k-points) to 13 s (48 k-points, bands at 87 k-points) on 4 vCPUs (AMD EPYC), summing to 26 s.", "Our DFT code, HSE06 single point (8 atoms, 64 k-points): 44 s on 16 vCPUs (Intel Xeon).", "Our DFT code, r²SCAN DFPT Γ-point phonons, permittivity and Born charges with their ground state (8 atoms, 80 k-points, 350-point k-mesh for the density and further k-points of its own for the field's response): 2.2 min on 4 vCPUs (AMD EPYC 9R45).", "pydefect, finite-size charge corrections, 116 runs: 2 to 4 s each on 4 vCPUs (AMD EPYC), summing to 5.3 min.", "Our DFT code, r²SCAN DFPT permittivity and Born charges with their ground state (8 atoms, 80 k-points, 350-point k-mesh for the density and further k-points of its own for the field's response): 69 s on 16 vCPUs (Intel Xeon).", "Our DFT code, RPA@r²SCAN dielectric matrix at one q-point with its ground state (8 atoms, 4 k-points, 807 empty bands, 150 eV screening cutoff): 28 s on 16 vCPUs (Intel Xeon).", "Our DFT code, DD-RSH-CAM single point (8 atoms, 64 k-points): 44 s on 16 vCPUs (Intel Xeon).", "Its runs, timed or not, include those on the perfect crystal, and any on an element, but not those behind its hull of competing phases."]}}